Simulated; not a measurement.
{"formula": "BaPt4As6", "space_group": "C2/c", "property": "surface energy and band edges", "of": {"face": "(1 1 -1)", "terminations": ["Pt, with Ba at 0.52 Å beneath it as cut", "As, with Pt at 0.82 Å beneath it as cut"]}, "method": {"name": "r²SCAN on a slab", "program": "dft"}, "notes": ["The cut isn't flat, but goes round some atoms.", "The slab's two sides differ, so its energy and stress are their means, and any pair of numbers is in the order of the terminations.", "The slab is bare and stoichiometric. A learned potential (PET-OMat) chose its cut.", "The values leave out spin–orbit coupling."], "caution": "Some of these results are doubtful; see the notes after them.", "structure": {"cell": {"a": 8.756, "b": 8.383, "c": 12.067, "beta": 90.7}, "sites": [["Ba", "4e", 0, 0.1029, 0.25], ["Pt", "4a", 0, 0, 0], ["Pt", "4b", 0, 0.5, 0], ["Pt", "8f", 0.2144, 0.2071, 0.7503], ["As", "8f", 0.1143, 0.4787, 0.6916], ["As", "8f", 0.1319, 0.2461, 0.9458], ["As", "8f", 0.2496, 0.3722, 0.4447]], "relaxed_in": "r²SCAN", "starting_structure": "a calculated one from the Materials Project", "slab": {"atoms": 66, "thickness_A": 16.3, "surface_cell": {"a": 6.06, "b": 13.46, "gamma": 89.3}}}, "values": {"mean_surface_energy_J_per_m2": null, "ionisation_energy_eV": null, "electron_affinity_eV": null}, "ground_state": {"method": "r²SCAN", "program": "dft", "energy_above_hull_meV_per_atom": 0, "magnetic_order": "none"}, "notes_on_the_results": {"notes": ["As cut, the slab seems to have an electric field inside, from a polar cut or from charge that passes between its sides, and it wasn't relaxed. Another termination of this face needn't have one. Such a field tilts a slab's levels, and makes its energy depend on its thickness. So its figures are unreliable, and none is given as a value.", "The cut breaks 8.6 Pt–As (2.46 to 2.54 Å), 2.5 As–As (2.45 to 2.46 Å) and 1.2 Ba–As (3.51 Å) bonds per nm², besides 3.7 Ba–Pt (2.97 to 3.21 Å) contacts, for the two new faces together.", "The remaining notes are on the crystal's structure and ground state.", "In r²SCAN, a gap as narrow as this crystal's is often half the real one, or less."], "on_the_method": {"known_error": "None applies, since it gives no value."}}, "run_times": {"this_property": ["The learned potential PET-OMat, first guess at the structure, which DFT may not use (22 atoms): 7 s on 4 vCPUs (AMD EPYC).", "The learned potential PET-OMat, screening and relaxations of candidate slabs, 3 runs (at most 128 atoms): from 65 s (1 face) to 5.7 min (13 faces) on 16 vCPUs (Intel Xeon), summing to 8.8 min.", "r²SCAN single point, 22 runs: from 7 s (22 atoms, 75 k-points) to 13 min (88 atoms, 25 k-points, cell with vacuum) on 16 vCPUs, summing to 76 min.", "r²SCAN single point, 2 runs (132 atoms, 25 k-points, cell with vacuum): 5.5 to 8.1 min each on 32 vCPUs.", "r²SCAN single point (44 atoms, 4 k-points, cell with vacuum): 72 s on 4 vCPUs (Intel Xeon).", "r²SCAN relaxation in a fixed cell, 8 runs (cell with vacuum): from 57 s (44 atoms, 9 k-points, 7 steps) to 20 min (132 atoms, 9 k-points, 6 steps) on 16 vCPUs, summing to 51 min.", "r²SCAN single point with band energies (132 atoms, 25 k-points, bands at 14 k-points, cell with vacuum): 22 min on 32 vCPUs (Intel Xeon).", "r²SCAN single point with band energies (88 atoms, 16 k-points, bands at 16 k-points, cell with vacuum): 6.4 min on 16 vCPUs (Intel Xeon).", "r²SCAN single point with band energies, 2 runs (22 atoms, 48 k-points, bands at 1 k-point): 14 to 15 s each on 4 vCPUs (AMD EPYC).", "HSE06 single point with band energies (22 atoms, 48 k-points, bands at 5 k-points): 3.3 min on 32 vCPUs (AMD EPYC).", "HSE06 single point (44 atoms, 4 k-points, cell with vacuum): 3.9 min on 16 vCPUs (Intel Xeon).", "Together these used 60 vCPU-hours.", "These runs were for 6 cuts of its faces together."]}}